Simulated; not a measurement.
{"material": "amorphous SiO₂/largely crystalline HfO₂ with an oxide layer of 75% Ta and 25% Pr", "family": "dipole layers between amorphous silica and largely crystalline hafnia", "design": {"dopant": "Pr", "codopant": "Ta", "share": 75}, "added_cations_1e14_per_cm2": {"Pr": 1.81, "Ta": 5.44}, "method": "Learned potentials made this structure. NEP89 quenched the two films, and PET-MAD relaxed them, and then, with every mass set to 25 u, melted the middle of the stack at 5000 K, held it at 3200 K for 4.5 ps, cooled it to 1400 K in 9 ps and then to 100 K, and relaxed it. r²SCAN in our DFT code at 500 eV (PAW, Γ point, dipole correction) then relaxed it for up to 12 steps, towards 0.12 eV/Å. Atoms tagged 0 stayed where the potentials put them, and those tagged 2 moved as one body. The undoped stacks' and crystalline oxides' values were calculated beforehand in our DFT code, with the same PAW files. A threshold shift is the vacuum step of a blank, which is the same stack with a layer of HfO₂, less this stack's. The learned potential is poor for open 4f shells, so it melted La in place of Pr, and only the DFT relaxation tells the two apart. There Pr is trivalent, with its 4f electrons held in the core, so their levels are left out of the gap.", "check_against_measurements": "This method missed its check: for six elements, differences between mean shifts were 0.32 V off, where 0.25 was allowed and predicting no change gives 0.44. That supports a large change's direction, and not its size. The other quantities are unchecked. No measured shift was compared for Pr.", "limits": "There is no silicon channel, gate metal or fixed charge, and the layer was put at the interface by hand. The potentials have no explicit long-range electrostatics. PET-MAD's energies favour large dipoles more than r²SCAN's do, so it probably exaggerates differences between layers. The slab's free faces can set its gap. The melt's height is fixed by an assumed volume for each oxide, which the added thickness mostly repeats.", "note": "This is one small glass. Its step scatters from glass to glass by 0.6 to 1.2 V, depending on the layer, so only the mean of many is a prediction. A state's shares are as our DFT code divides it among the atoms, and another division would give other shares.", "caution": "Some of these results are doubtful; see the notes after them.", "zero_of_the_shifts": "The blank only adds HfO₂ to HfO₂, which should shift nothing, yet its vacuum step lies 0.26 ± 0.05 V from that of the stack with no layer, for an unknown cause. So the zero of these shifts is unsure by about that much, and those from the blank were mostly more negative than the measured ones. This layer's mean shift is negative from the blank and positive from the stack with no layer, so the calculation doesn't show which way it moves a threshold.", "threshold_shift_of_all_cells_V": {"mean": -0.26, "standard_error": 0.074, "cells": 127, "mean_from_the_stack_with_no_layer": 0.009}, "r2SCAN": {"vacuum_step_hafnia_less_silica_eV": -1.571, "slab_gap_eV": 4.051, "highest_filled_state_shares": {"Si": 0.02, "O": 0.95, "Hf": 0.01, "Ta": 0.01, "Pr": 0.01}, "lowest_empty_state_shares": {"Si": 0.0, "O": 0.34, "Hf": 0.11, "Ta": 0.54, "Pr": 0.01}, "threshold_shift_V": 0.092, "largest_force_left_eV_per_angstrom": 0.102, "dopants": {"Pr": {"effective_coordination_number": 5.98, "oxygen_bond_angstrom": 2.469, "share_of_its_oxygens_on_Si": 0.31, "share_of_its_oxygens_on_Hf": 0.62}, "Ta": {"effective_coordination_number": 4.8, "oxygen_bond_angstrom": 1.926, "share_of_its_oxygens_on_Si": 0.2, "share_of_its_oxygens_on_Hf": 0.64}}, "Si_O_Si_bridges": 44, "oxygens_on_one_Si": 8, "O_O_bonds": 0}, "structure_from_the_learned_potentials": {"cell_angstrom": [10.5, 10.5, 30.0], "elements": "Si O Si O O O O O O Si O O Si O O O Si O O O Si O O O Si O O O O O Si O Si Si Si Si Si Si O O O O O Si Si O O O Si O O Si O Si Si O O Si O Si O O O O Si O O O O O Si O O Hf O O O O O O O O Hf Hf O Hf O O Hf O O O O O O O O O Hf Hf Hf Hf Hf Hf Hf O Hf O O O O O Hf Hf Hf Hf O O O Hf O O O Hf O O O Hf O O O O O Hf Hf O O O O Hf O Hf O O O Ta O O O O O O O O Ta O O O Pr Ta Ta Pr Ta O O O Ta O O O", "tags": "00101001100001000111111100000101000011100011011011010110011001000110111021122122111211212121211222121211122111121121221122221122221212211212122111111111111111111111111111", "positions_angstrom": [[4.132, 8.754, 6.065], [2.688, 8.373, 5.363], [0.959, 10.331, 12.442], [7.721, 10.191, 6.426], [8.859, 7.822, 14.134], [3.812, 10.216, 6.673], [1.936, 1.716, 6.183], [3.858, 3.522, 10.059], [4.513, 9.437, 11.936], [5.612, 3.394, 6.777], [0.353, 2.418, 8.273], [10.269, 0.332, 6.779], [8.254, 7.881, 8.6], [9.503, 2.949, 10.44], [8.756, 3.938, 8.035], [3.432, 5.638, 8.483], [9.342, 2.672, 8.866], [0.078, 1.083, 11.942], [3.064, 7.331, 12.265], [6.35, 3.078, 10.872], [4.293, 7.95, 11.374], [5.814, 5.456, 9.882], [7.817, 2.567, 12.994], [1.436, 6.653, 10.304], [0.407, 1.832, 6.735], [3.043, 1.366, 8.453], [9.001, 9.326, 8.583], [4.945, 4.82, 6.353], [0.233, 7.231, 5.684], [1.211, 9.11, 11.379], [9.237, 6.753, 6.123], [3.689, 7.827, 9.853], [8.638, 3.799, 6.408], [2.546, 6.866, 9.108], [3.883, 5.871, 6.928], [1.753, 7.31, 6.21], [1.552, 7.525, 11.698], [6.851, 3.658, 12.317], [3.714, 1.068, 10.87], [9.83, 2.774, 5.908], [2.514, 5.866, 6.033], [5.71, 3.415, 8.381], [1.611, 2.578, 10.534], [0.054, 3.809, 14.216], [7.04, 8.724, 6.207], [5.742, 8.249, 16.531], [2.41, 0.279, 13.004], [8.46, 1.379, 8.389], [5.414, 3.89, 9.85], [0.02, 9.723, 13.623], [4.424, 7.41, 6.953], [10.425, 8.148, 14.056], [5.634, 8.903, 5.403], [6.779, 6.286, 10.886], [0.269, 2.612, 11.409], [9.16, 6.843, 7.746], [8.917, 5.226, 5.695], [3.031, 2.144, 9.906], [7.867, 7.201, 10.041], [3.354, 1.25, 6.884], [6.888, 8.104, 7.728], [0.564, 7.151, 12.934], [7.098, 3.296, 6.111], [4.581, 2.198, 6.373], [8.854, 0.055, 7.539], [1.117, 4.484, 15.244], [5.499, 3.789, 13.247], [1.863, 7.658, 7.83], [7.404, 5.204, 11.943], [5.738, 7.283, 11.632], [3.889, 0.365, 12.289], [8.114, 7.74, 5.46], [9.147, 1.503, 24.583], [5.937, 10.205, 20.722], [7.068, 10.15, 19.036], [6.338, 1.501, 24.633], [9.148, 5.005, 24.58], [6.548, 5.132, 17.628], [1.408, 3.252, 22.821], [3.903, 8.502, 24.584], [7.45, 8.578, 21.012], [10.264, 5.494, 19.413], [0.9, 6.726, 20.624], [10.442, 10.25, 24.209], [7.459, 1.194, 21.027], [3.282, 1.195, 19.198], [3.898, 1.508, 24.579], [10.487, 8.311, 18.05], [7.775, 1.503, 23.11], [1.635, 1.596, 20.594], [3.939, 6.751, 22.624], [5.426, 1.098, 15.882], [9.154, 8.504, 24.583], [5.06, 5.178, 20.874], [1.758, 4.92, 21.053], [3.895, 5.006, 24.584], [6.337, 5.001, 24.634], [3.933, 3.259, 22.624], [8.18, 1.589, 19.184], [5.192, 6.752, 24.21], [6.366, 10.257, 16.987], [2.527, 5.003, 23.108], [0.903, 3.522, 19.899], [6.237, 6.826, 20.595], [3.444, 8.378, 19.293], [6.658, 3.252, 22.82], [10.445, 6.752, 24.205], [4.585, 10.146, 18.839], [3.66, 3.254, 19.537], [2.848, 8.513, 17.219], [1.281, 3.589, 17.945], [9.184, 3.251, 22.626], [8.267, 4.849, 19.146], [1.681, 2.466, 16.257], [7.775, 5.003, 23.109], [0.659, 10.115, 20.688], [9.187, 10.251, 22.626], [1.088, 5.003, 24.631], [8.825, 6.477, 16.399], [8.655, 8.7, 19.181], [1.088, 1.501, 24.637], [6.344, 8.504, 24.635], [6.661, 10.251, 22.818], [5.188, 3.253, 24.207], [9.65, 0.16, 19.494], [4.955, 6.999, 18.81], [6.663, 6.754, 22.823], [5.195, 10.251, 24.208], [1.411, 10.253, 22.821], [3.938, 10.249, 22.627], [2.163, 8.541, 21.015], [9.188, 6.754, 22.623], [7.73, 6.879, 19.134], [2.53, 8.504, 23.11], [2.524, 1.503, 23.11], [4.774, 1.384, 20.759], [1.884, 10.042, 19.02], [1.414, 6.754, 22.816], [10.145, 8.358, 20.607], [10.438, 3.251, 24.21], [7.823, 1.197, 17.208], [7.78, 8.503, 23.111], [1.095, 8.501, 24.633], [2.149, 6.802, 19.117], [4.916, 8.44, 20.798], [5.242, 6.408, 17.012], [9.079, 4.418, 14.535], [0.11, 2.276, 14.809], [4.864, 1.155, 13.281], [8.145, 8.87, 17.202], [3.068, 1.587, 17.366], [8.811, 3.925, 17.337], [0.351, 3.699, 12.616], [6.687, 3.184, 19.471], [5.017, 2.496, 14.625], [9.468, 3.054, 19.763], [3.62, 5.751, 16.588], [6.668, 3.322, 15.477], [1.151, 5.972, 17.058], [7.67, 7.884, 15.634], [5.156, 3.362, 20.62], [8.412, 1.351, 14.793], [1.179, 9.314, 17.059], [6.527, 6.248, 15.337], [7.633, 5.206, 21.014], [0.731, 8.122, 15.486], [7.841, 4.752, 15.975], [3.286, 2.88, 15.074], [7.285, 9.769, 15.113], [0.79, 0.553, 16.542]]}, "structure_after_r2SCAN": {"cell_angstrom": [10.5, 10.5, 30.0], "elements": "Si O Si O O O O O O Si O O Si O O O Si O O O Si O O O Si O O O O O Si O Si Si Si Si Si Si O O O O O Si Si O O O Si O O Si O Si Si O O Si O Si O O O O Si O O O O O Si O O Hf O O O O O O O O Hf Hf O Hf O O Hf O O O O O O O O O Hf Hf Hf Hf Hf Hf Hf O Hf O O O O O Hf Hf Hf Hf O O O Hf O O O Hf O O O Hf O O O O O Hf Hf O O O O Hf O Hf O O O Ta O O O O O O O O Ta O O O Pr Ta Ta Pr Ta O O O Ta O O O", "tags": "00101001100001000111111100000101000011100011011011010110011001000110111021122122111211212121211222121211122111121121221122221122221212211212122111111111111111111111111111", "positions_angstrom": [[4.132, 8.754, 6.065], [2.688, 8.373, 5.363], [0.98, 10.264, 12.436], [7.721, 10.191, 6.426], [8.902, 7.731, 14.125], [3.812, 10.216, 6.673], [1.936, 1.716, 6.183], [3.866, 3.489, 10.083], [4.515, 9.374, 11.952], [5.612, 3.394, 6.777], [0.353, 2.418, 8.273], [10.269, 0.332, 6.779], [8.254, 7.881, 8.6], [9.514, 2.914, 10.443], [8.756, 3.938, 8.035], [3.432, 5.638, 8.483], [9.342, 2.672, 8.866], [0.086, 1.001, 11.919], [3.092, 7.241, 12.262], [6.367, 3.043, 10.858], [4.31, 7.892, 11.378], [5.818, 5.427, 9.896], [7.867, 2.506, 12.942], [1.445, 6.613, 10.295], [0.407, 1.832, 6.735], [3.043, 1.366, 8.453], [9.001, 9.326, 8.583], [4.945, 4.82, 6.353], [0.233, 7.231, 5.684], [1.253, 9.045, 11.382], [9.237, 6.753, 6.123], [3.696, 7.81, 9.86], [8.638, 3.799, 6.408], [2.546, 6.866, 9.108], [3.883, 5.871, 6.928], [1.753, 7.31, 6.21], [1.583, 7.457, 11.695], [6.895, 3.607, 12.297], [3.728, 1.005, 10.842], [9.83, 2.774, 5.908], [2.514, 5.866, 6.033], [5.71, 3.415, 8.381], [1.62, 2.518, 10.541], [0.069, 3.714, 14.214], [7.04, 8.724, 6.207], [5.798, 8.153, 16.528], [2.426, 0.241, 12.994], [8.46, 1.379, 8.389], [5.417, 3.864, 9.856], [0.07, 9.638, 13.632], [4.424, 7.41, 6.953], [10.467, 8.058, 14.048], [5.634, 8.903, 5.403], [6.803, 6.25, 10.885], [0.276, 2.54, 11.403], [9.16, 6.843, 7.746], [8.917, 5.226, 5.695], [3.042, 2.112, 9.912], [7.871, 7.183, 10.035], [3.354, 1.25, 6.884], [6.888, 8.104, 7.728], [0.594, 7.069, 12.92], [7.098, 3.296, 6.111], [4.581, 2.198, 6.373], [8.854, 0.055, 7.539], [1.14, 4.375, 15.234], [5.557, 3.735, 13.248], [1.863, 7.658, 7.83], [7.439, 5.158, 11.926], [5.761, 7.241, 11.638], [3.895, 0.309, 12.262], [8.114, 7.74, 5.46], [9.131, 1.403, 24.538], [5.964, 10.11, 20.669], [7.104, 10.06, 18.984], [6.322, 1.401, 24.588], [9.132, 4.906, 24.536], [6.547, 5.029, 17.587], [1.392, 3.152, 22.777], [3.887, 8.402, 24.539], [7.466, 8.487, 20.965], [10.307, 5.404, 19.348], [0.937, 6.637, 20.571], [10.426, 10.15, 24.165], [7.48, 1.094, 20.976], [3.311, 1.102, 19.177], [3.882, 1.408, 24.534], [10.545, 8.204, 18.031], [7.759, 1.403, 23.066], [1.662, 1.507, 20.568], [3.923, 6.651, 22.58], [5.456, 0.997, 15.845], [9.137, 8.404, 24.539], [5.091, 5.079, 20.871], [1.771, 4.83, 21.013], [3.879, 4.906, 24.54], [6.321, 4.901, 24.59], [3.916, 3.159, 22.58], [8.214, 1.502, 19.141], [5.176, 6.652, 24.165], [6.416, 10.165, 16.936], [2.51, 4.903, 23.064], [0.937, 3.433, 19.847], [6.254, 6.729, 20.547], [3.481, 8.276, 19.261], [6.642, 3.153, 22.776], [10.428, 6.652, 24.161], [4.612, 10.053, 18.834], [3.679, 3.162, 19.519], [2.908, 8.427, 17.186], [1.302, 3.513, 17.901], [9.168, 3.151, 22.582], [8.3, 4.764, 19.114], [1.727, 2.388, 16.226], [7.758, 4.903, 23.065], [0.684, 10.023, 20.644], [9.171, 10.151, 22.581], [1.072, 4.903, 24.587], [8.873, 6.367, 16.383], [8.69, 8.612, 19.151], [1.071, 1.401, 24.592], [6.328, 8.404, 24.591], [6.645, 10.151, 22.773], [5.171, 3.153, 24.163], [9.676, 0.067, 19.462], [4.984, 6.89, 18.782], [6.647, 6.654, 22.779], [5.179, 10.151, 24.164], [1.395, 10.153, 22.777], [3.921, 10.149, 22.582], [2.187, 8.443, 20.971], [9.171, 6.654, 22.579], [7.763, 6.785, 19.104], [2.514, 8.404, 23.065], [2.508, 1.403, 23.066], [4.805, 1.296, 20.739], [1.916, 9.947, 18.985], [1.398, 6.654, 22.771], [10.173, 8.265, 20.578], [10.422, 3.151, 24.165], [7.878, 1.09, 17.158], [7.763, 8.403, 23.066], [1.078, 8.401, 24.588], [2.197, 6.694, 19.08], [4.939, 8.34, 20.772], [5.248, 6.314, 16.974], [9.104, 4.346, 14.52], [0.097, 2.182, 14.811], [4.894, 1.1, 13.234], [8.206, 8.766, 17.174], [3.098, 1.518, 17.36], [8.819, 3.822, 17.326], [0.377, 3.608, 12.622], [6.716, 3.088, 19.431], [5.057, 2.409, 14.59], [9.508, 2.956, 19.726], [3.617, 5.67, 16.576], [6.743, 3.178, 15.439], [1.146, 5.891, 17.044], [7.718, 7.774, 15.625], [5.184, 3.266, 20.586], [8.419, 1.264, 14.767], [1.238, 9.214, 17.031], [6.564, 6.144, 15.316], [7.652, 5.102, 20.971], [0.774, 7.991, 15.472], [7.858, 4.642, 15.952], [3.335, 2.808, 15.05], [7.347, 9.672, 15.095], [0.877, 0.447, 16.486]]}, "notes_on_the_results": {"known_limit": "Where our DFT code holds a lanthanide's 4f shell in the core, it uses pslibrary's PAW files with an added f projector. That projector was set by agreement with VASP, so a repeat in VASP isn't wholly independent. "}, "run_times": ["melt and quench of 2 cells with the learned potential PET-MAD, 64 runs (170 atoms): 3,091 to 5,997 s each on 4 vCPUs (AMD EPYC, Intel Xeon).", "r²SCAN relaxation in our DFT code, 128 runs (170 atoms): 136 to 836 s each on 16 vCPUs (AMD EPYC, Intel Xeon).", "HSE06 single point in our DFT code, 4 runs (170 atoms): 491 to 578 s each on 16 vCPUs (AMD EPYC)."]}